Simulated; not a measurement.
{"formula": "Ag2CdGeTe4", "space_group": "I-4", "property": "refractive index and optical absorption", "method": {"name": "r²SCAN+rVV10 by independent particles, moved to HSE06's gap, without excitons, local fields, phonons or spin–orbit coupling", "program": "dft", "known_error": "In our tests on 54 crystals with direct gaps over 1.2 eV, it missed the refractive index measured below the gap by 3% on average, while Abbe numbers were about a quarter too high, and absorption near the edge was often only half the measured."}, "notes": ["The onsets share the error of HSE06's gap. In our tests on 80 compounds of Cu or Ag, HSE06 missed the measured gap by 0.35 eV on average, and was usually too narrow.", "The remaining notes are on the crystal's structure and ground state.", "The ground state's two gaps alone don't show whether spin–orbit coupling has inverted the bands.", "r²SCAN+rVV10 puts Cu's and Ag's filled d levels too high, so such a compound's gap is typically 0.6 to 1.1 eV too narrow, and can close.", "With spin–orbit coupling a gap in r²SCAN+rVV10 is usually too narrow, unless the bands are inverted, so it needn't be nearer the real one than the gap without."], "caution": "Some of these results are doubtful; see the notes after them.", "structure": {"cell": {"a": 6.387, "c": 12.422}, "sites": [["Ag", "2a", 0, 0, 0], ["Ag", "2c", 0, 0.5, 0.25], ["Cd", "2b", 0, 0, 0.5], ["Ge", "2d", 0, 0.5, 0.75], ["Te", "8g", 0.2334, 0.2579, 0.8699]], "relaxed_in": "r²SCAN+rVV10", "starting_structure": "a calculated one, made by putting other elements into a structure from the Materials Project or the Crystallography Open Database and relaxing it with the learned potential PET-OMat"}, "values": {"refractive_index_at_long_wavelengths": 3.23, "electronic_permittivity": 10.4, "refractive_index_at_589_nm": 2.75, "refractive_index_at_589_nm_by_polarisation": {"across c": 2.79, "along c": 2.67}, "birefringence_at_long_wavelengths": 0.032, "birefringence_at_589_nm": 0.114, "abbe_number": null, "onset_of_direct_absorption_at_1_per_μm_eV": 0.89, "onset_above_band_gap_eV": 0.07, "onset_of_direct_absorption_at_10_per_μm_eV": 1.62, "direct_absorption_at_589_nm_per_μm": 28, "efficiency_of_an_ideal_solar_cell_0.5_μm_thick_by_direct_absorption_percent": 25.2}, "ground_state": {"method": "r²SCAN+rVV10", "program": "dft", "energy_above_hull_meV_per_atom": 6, "magnetic_order": "none"}, "notes_on_the_results": {"notes": ["Every transition is moved up by 0.46 eV, which makes the least direct gap 0.82 eV, as in HSE06. That is also its band gap.", "The transition across r²SCAN+rVV10's least direct gap, at Γ, is allowed: its Kane energy 2|p|²/m is 2.49 eV, as a mean over polarisations (0.00 across c and 7.5 along c). Another strong transition lies only 0.07 eV higher, and isn't counted.", "The polarisations' onsets lie close together: their spread, from where one reaches 1 per μm to where all do, is 0.08 eV.", "Up to 8 eV, the mean ε₂, smoothed, has peaks of 11 at 1.9 eV, 9.6 at 3.4 eV, 10 at 4.5 eV and 10 at 5.3 eV.", "Light of 589 nm lies above the direct gap, so the index there is the real part of a complex one, which we haven't tested and which can change fast with the wavelength. The mean index doesn't rise from 656 nm to 486, where it is 3.30 and 2.74, so it has no Abbe number.", "Sunlight (AM1.5G) offers 53.3 mA/cm² above the band gap of 0.82 eV, of which a film 500 nm thick on a mirror, with no reflection at its front, absorbs 51.3. With only the radiative loss of a perfect absorber with that gap, a film's efficiency would be 25.2%. That is as uncertain as the absorption near the edge.", "The shift exceeds the gap that it corrects, so the strength of the absorption near the edge is uncertain.", "Spin–orbit coupling, which is left out, narrows the least direct gap by 0.25 eV, and may move the onsets by as much. A solar cell's efficiency could be far from this one."]}, "run_times": {"this_property": ["HSE06 single point with band energies (8 atoms, 75 k-points, bands at 2 k-points): 33 s on 16 vCPUs (AMD EPYC).", "HSE06 single point (8 atoms, 75 k-points): 47 s on 16 vCPUs (AMD EPYC).", "r²SCAN+rVV10 single point with independent-particle optics, 2 runs (8 atoms, 128 k-points): 41 s (1 k-point for the optics, 12 empty bands) and 4.3 min (45 empty bands) on 4 vCPUs (AMD EPYC).", "Together these used 41 vCPU-minutes."]}}